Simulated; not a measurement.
{"formula": "Mn3SnO8", "space_group": "P6_3mc", "property": "band gap", "method": {"name": "HSE06, without phonons or spin–orbit coupling, but for the values that name the coupling", "program": "dft", "known_error": "In our tests on 44 magnetic insulators of 3d metals, HSE06 missed the measured gap, mostly an edge of absorption, by 0.7 eV on average, and was usually too wide."}, "notes": ["The least direct gap is taken within one spin.", "HSE06's band edges were sought on its k-mesh, at points where the ground state's bands lie at or near their edges, and where its own levels pointed to a narrower gap. So a place that symmetry doesn't fix is usually taken from those bands, and is only rough.", "Excitations within a partly filled d shell can absorb light far below this gap.", "That is with the moments along c, and is only an estimate, since a magnet's band edges may be other states in the two methods.", "Coordinates of k are in the reciprocal axes of the conventional cell.", "The remaining notes are on the crystal's structure and ground state.", "r²SCAN+U can choose the wrong magnetic order, or give one to a crystal that really has none."], "structure": {"cell": {"a": 5.716, "c": 9.307}, "sites": [["Mn", "6c", 0.1676, 0.8324, 0], ["Sn", "2b", "1/3", "2/3", 0.2787], ["O", "2a", 0, 0, 0.1002], ["O", "2b", "1/3", "2/3", 0.8954], ["O", "6c", 0.1589, 0.8411, 0.3914], ["O", "6c", 0.483, 0.517, 0.1156]], "relaxed_in": "r²SCAN+U (U = 1.7 eV on Mn)", "starting_structure": "a calculated one from the Alexandria database"}, "values": {"band_gap_eV": 3.35, "gap_type": "indirect, but nearly direct", "valence_top_at": "K", "conduction_bottom_at": "near k = (0.43, 0, 0)", "least_direct_gap_eV": 3.38, "least_direct_gap_at": "near k = (0.43, 0, 0)", "band_gap_with_spin_orbit_eV": 3.35, "sizes_of_the_largest_moments_within_atomic_spheres_μB": {"Mn": 2.67}}, "ground_state": {"method": "r²SCAN+U", "program": "dft", "energy_above_hull_meV_per_atom": 65, "band_gap_eV": 2.1, "band_gap_with_spin_orbit_eV": 2.1, "magnetic_order": "ferromagnetic"}, "notes_on_the_results": {"notes": ["Both edges belong to the majority spin.", "Spin–orbit coupling doesn't change the gap in r²SCAN+U on this structure, and so is taken not to change HSE06's."]}, "run_times": {"this_property": ["HSE06 single point with band energies (24 atoms, 48 k-points, bands at 6 k-points, spin-polarised): 86 s on 16 vCPUs (AMD EPYC)."]}}